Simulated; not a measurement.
{"formula": "InSnBr2F", "space_group": "P2_1/m", "property": "band gap", "method": {"name": "HSE06, without phonons or spin–orbit coupling, but for the values that name the coupling", "program": "dft", "known_error": "In our tests on 31 oxides and halides of Zn, Cd, Ga, In, Ge, Sn or Sb, HSE06's gap was nearly always narrower than the measured one, by 0.55 eV on average."}, "notes": ["The change that spin–orbit coupling makes to the gap is from HSE06 made self-consistent with it.", "Coordinates of k are in the reciprocal axes of the conventional cell."], "values": {"band_gap_eV": 2.74, "gap_type": "indirect", "valence_top_at": "Γ", "conduction_bottom_at": "zone-boundary point k = (0, 0.5, 0.5)", "least_direct_gap_eV": 2.89, "least_direct_gap_at": "zone-boundary point k = (0, 0.5, 0.5)", "band_gap_with_spin_orbit_eV": 2.71, "least_direct_gap_with_spin_orbit_eV": 2.86}, "structure": {"cell": {"a": 8.009, "b": 4.265, "c": 8.41, "beta": 107.77}, "sites": [["In", "2e", 0.1776, 0.25, 0.3915], ["Sn", "2e", 0.6422, 0.25, 0.1628], ["Br", "2e", 0.129, 0.25, 0.8792], ["Br", "2e", 0.5436, 0.25, 0.7003], ["F", "2e", 0.806, 0.25, 0.4057]], "relaxed_in": "r²SCAN+rVV10", "starting_structure": "a calculated one from the Alexandria database"}, "ground_state": {"method": "r²SCAN+rVV10", "program": "dft", "energy_above_hull_meV_per_atom": 45, "band_gap_eV": 2.36, "band_gap_with_spin_orbit_eV": 2.33, "magnetic_order": "none"}, "run_times": {"this_property": ["HSE06 single point with band energies (10 atoms, 48 k-points, bands at 4 k-points): 22 s on 16 vCPUs (Intel Xeon).", "HSE06 single point (10 atoms, 12 k-points): 9 s on 16 vCPUs (Intel Xeon).", "HSE06+SOC single point (10 atoms, 12 k-points): 65 s on 16 vCPUs (Intel Xeon).", "Together these used 26 vCPU-minutes."]}}